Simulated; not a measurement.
{"formula": "CsCuGaF6", "space_group": "Imma", "property": "refractive index and optical absorption", "method": {"name": "r²SCAN by independent particles, moved to HSE06's gap, without excitons, local fields, phonons or spin–orbit coupling", "program": "dft", "known_error": "We have no test on magnets, and in our tests on 54 other crystals with direct gaps over 1.2 eV, it missed the refractive index measured below the gap by 3% on average."}, "notes": ["The onsets share the error of HSE06's gap. In our tests on 44 magnetic insulators of 3d metals, HSE06 missed the measured gap, mostly an edge of absorption, by 0.7 eV on average, and was usually too wide.", "Coordinates of k are in the reciprocal axes of the conventional cell.", "The remaining notes are on the crystal's structure and ground state.", "r²SCAN can choose the wrong magnetic order, or give one to a crystal that really has none."], "caution": "Some of these results are doubtful; see the notes after them.", "values": {"refractive_index_at_long_wavelengths": 1.46, "electronic_permittivity": 2.13, "refractive_index_at_589_nm": 1.47, "refractive_index_at_589_nm_by_polarisation": {"along a": 1.5, "along b": 1.45, "along c": 1.46}, "birefringence_at_long_wavelengths": 0.041, "birefringence_at_589_nm": 0.045, "abbe_number": 83, "onset_of_direct_absorption_at_1_per_μm_eV": 4.69, "onset_above_band_gap_eV": 0.15, "onset_of_direct_absorption_at_10_per_μm_eV": 6.2, "direct_absorption_at_589_nm_per_μm": 0, "efficiency_of_an_ideal_solar_cell_0.5_μm_thick_by_direct_absorption_percent": 0.0}, "structure": {"cell": {"a": 7.044, "b": 7.396, "c": 10.459}, "sites": [["Cs", "4e", 0, 0.25, 0.6224], ["Cu", "4c", 0.25, 0.25, 0.25], ["Ga", "4a", 0, 0, 0], ["F", "4e", 0, 0.25, 0.3145], ["F", "4e", 0, 0.25, 0.9444], ["F", "16j", 0.1902, 0.0448, 0.1207]], "relaxed_in": "r²SCAN", "starting_structure": "a calculated one from the Materials Project"}, "ground_state": {"method": "r²SCAN", "program": "dft", "energy_above_hull_meV_per_atom": 0, "magnetic_order": "antiferromagnetic"}, "notes_on_the_results": {"notes": ["Every transition is moved up by 3.39 eV, which makes the least direct gap 4.59 eV, as in HSE06. The band gap in HSE06 is 4.54 eV, and without phonons nothing is absorbed between the two.", "The transition across r²SCAN's least direct gap, at the zone-boundary point k = (0.5, 0, 0.5), is forbidden or nearly so: its Kane energy 2|p|²/m is under 0.01 eV. No transition at that point up to 3.0 eV higher has a mean Kane energy of 1 eV.", "Some polarisation reaches 1 per μm at 4.67 eV, and each has done so by 5.34 eV. But they don't all reach it at once until 6.13 eV. By axis, it is first reached at 4.67 eV along a, 5.34 eV along b and 4.68 eV along c.", "Up to 12 eV, the mean ε₂, smoothed by 0.1 eV, has peaks of 0.11 at 5.4 eV, 0.58 at 6.3 eV, 0.59 at 6.7 eV and 0.61 at 8.1 eV.", "The shift exceeds the gap that it corrects, so the strength of the absorption near the edge is uncertain. Where that absorption is strong, the index is uncertain too, even at long wavelengths. In a magnet one shift for all transitions is crude, and those within an ion's own shell, which colour many such crystals, are missing.", "The remaining notes are on the crystal's structure and ground state.", "Without a U, the gap in r²SCAN of a compound with moments on an open d shell can be several times too narrow."]}, "run_times": {"this_property": ["HSE06 single point with band energies (18 atoms, 3×3×3 k-mesh, bands at 5 k-points, spin-polarised): 80 s on 16 vCPUs (Intel Xeon).", "r²SCAN single point with independent-particle optics (18 atoms, 144 k-points, 72-point k-mesh for the optics, 141 bands, k·p interpolation between the k-points, spin-polarised): 43 s on 16 vCPUs (Intel Xeon).", "r²SCAN single point with independent-particle optics (18 atoms, 144 k-points, 1 k-point for the optics, 24 empty bands, spin-polarised): 68 s on 16 vCPUs (Intel Xeon).", "Together these used 51 vCPU-minutes."]}}